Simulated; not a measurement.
{"subject": "A step of wet etching: the In–P bond of In(OH)₂(H₂O)–PH₂, attacked in water by H₃O⁺ (hydrolysis), with 2 further water molecules", "context": "The cluster is a free molecule that stands for one site of InP, with no lattice to hold it. A metal starts with at most four neighbours here, fewer than it has in many solids, and so may react far more easily than its film. Its levels include its uptake of water, which is taken to be fast, so they aren't like for like with a nonmetal's. It can take up only the case's own few waters, which it shares with any second metal, so it may still have too few. The etchant is met in acid baths. Clusters and etchants are crossed systematically, so this needn't be a workable etch, and one step's rate isn't a film's etch rate.", "cluster_smiles": "[OH][In:1]([OH])(<-[OH2])[PH2:2]", "etchant_smiles": "[OH3+:3]", "numbered_atoms": "1 is the centre, 2 leaves it, and 3 or an atom like it attacks. Protons on N, O, S and halogens are free to move, so the names are of the starting forms.", "total_charge": 1, "method": {"search": "A learned potential (OrbMol-v2), with a correction for the solvent that we fitted to DFT, searched at random for the complexes, intermediates and saddles, with protons passing directly or by way of the other molecules. It kept only paths on which the named etchant breaks the named bond, though a water may bind the centre too, and which leave the cluster's other bonds whole. So an attack by another of the molecules, on another bond or on a capping group may be faster. Most of that search ran on a quicker network that we taught to copy the potential, which then refined the lowest. A second search tried more of the waters on each metal, and other ways of sharing them and their protons, at the minima and saddles of the likelier paths, and a third did so again at those that then seemed to decide the barrier. DFT converged those that seemed clearly lower, and ωB97M-V chose among them. B3LYP-D4 binds each of a metal's ligands about 10 kJ/mol more weakly than ωB97M-V. That, and its liking for H₃O⁺, were then allowed for in choosing those forms, the paths and the side wells. All structures are closed shells, so no path by way of radicals, or of the solid's own electrons and holes, was searched.", "structures_and_vibrations": "B3LYP-D4 in PySCF, in a C-PCM continuum of water with SMD's radii (but at least 2 Å for metals), then converged the lowest candidates, followed each saddle downhill to both its ends by relaxations in short steps, and gave the vibrations, by differences of its forces. Its basis is def2-SVP on H to F, and def2-TZVP on heavier atoms without the main groups' f functions, with diffuse functions on N, chalcogens and halogens. Every structure, vibration and energy here is from DFT or beyond. ", "energies": "Final energies are single points by PySCF, in the def2-TZVPD basis with density fitting, in SMD's continuum of water at 25 °C, with SMD18's radii for Br and I and at least 2 Å for each metal. Elements past Kr have def2's scalar-relativistic core potentials, and there is no other relativity, no spin–orbit coupling and no counterpoise correction. The second continuum is C-PCM, with 1.2 times the van der Waals radii (1.32 Å for H, and at least 2.4 Å for metals) and no surface tensions. The values in a vacuum are on the same structures. There most ions with two or more negative charges don't bind their last electrons, which only the basis holds in. CCSD(T) is a composite estimate of its basis limit in a vacuum, with ωB97M-V's solvation energy added: Hartree–Fock in quadruple zeta, MP2's correlation extrapolated from triple and quadruple zeta (both by PySCF), and Psi4's DLPNO-CCSD(T) less its local MP2 in triple zeta, with its normal cut-offs, but for a tight one on pairs and looser ones on triples. The bases are jun-cc-pV(n+d)Z for H, B to F and Al to Cl, cc-pwCVnZ for the d block, and aug-cc-pwCVnZ less its highest diffuse shell for the heavier p block, with core potentials from Cu on. The d block's outer cores and the heavier p block's d shells are correlated, and other cores are frozen. On 14 small reactions of ours, the local approximation was 0.014 eV (0.6% of their mean size) from canonical CCSD(T) on average, and at most 0.04 eV (3%), and bound every complex a little too weakly.", "charges_and_bond_orders": "Charges, Wiberg's bond orders (both in intrinsic atomic orbitals) and frontier levels are ωB97M-V's in SMD. Atoms are numbered by their lines in that point's own structure, and angles are in degrees.", "free_energies": "A free energy adds to each method's energy the zero-point and thermal terms of a rigid rotor and harmonic oscillator, with Grimme's free-rotor entropy for soft modes, at 1 mol/L. Each state is the lowest arrangement that was found for it, with no symmetry number or entropy of conformers, so values are for one bond. Changes of conformer and of hydrogen bonds, the moves of protons away from an intermediate's centre or within the reactants' and products' complexes, and a metal's uptake of water are all taken to be fast.", "barriers_and_rates": "The barrier is the largest rise in free energy along the path, from the separate reactants, their complex, or any intermediate that is reached before that rise's top. B3LYP-D4, with estimated thermal terms, judges which minima off the path are so reached. But where such a minimum seemed deep enough to raise the barrier, and its way in lay within about 30 kJ/mol of that top, ωB97M-V at 25 °C settles it for all methods. Every method's barrier is along the path that is lowest by ωB97M-V, which needn't be its own lowest. Rates are Eyring's, with no tunnelling or recrossing. The continuum is that of pure water at 25 °C at every temperature, which is a rough stand-in for a hot or concentrated bath, and its own entropy is counted in the energy. Bringing molecules together costs a gas's entropy here, so a barrier from the separate reactants probably grows too fast with temperature, by roughly 15 kJ/mol in 100 K, and these rates give no reliable activation energy."}, "known_errors": "These calculations missed their check against measurements, in every method. On 31 measured rates of molecules in water, ωB97M-V's barriers are 13 kJ/mol (17%) off on average, which is over a hundredfold in rate. It orders 49 of 53 clearly different pairs of molecules' rates rightly, but its differences are about as far off as the measured ones are large. Against 19 etch rates of Si, Ge and their compounds, each taken as one site's barrier, it's 27 kJ/mol (30%) off, and orders only 16 of 21 clear pairs rightly, so it doesn't predict selectivities. Its 22 activation energies are 30 kJ/mol (51%) too low on average. No molecule tested an oxidation, fluoride's attack on Si, or any bond of Si or Ge but Si–O, and nothing tested HfO₂, ZrO₂, a low-k film or any III–V compound but AlN. For metals, ωB97M-V's barriers are 15 kJ/mol (29%) too low on average for eight exchanges on dissolved Al and Ga. Against nine etch rates of metals' oxides they are 44 (54%) too low, and order only 8 of 14 clear pairs rightly. Water's own path also runs in such a bath, so a barrier above water's doesn't mean that this etchant slows the step. In our own tests, three new searches in place of the one, with an earlier and less thorough way of following them up, moved 102 barriers by 4 kJ/mol (6%) on average, 13 of them by over 10, and by at most 26. Converging and vibrating the structures again in a triple-zeta basis on every atom moved 21 smaller cases' barriers by 1.2 kJ/mol (1.4%) on average, and by at most 4. The forces leave out the grid's response. Adding it, on a finer grid, moved 34 structures' free energies by 0.3 kJ/mol on average (0.4% of a typical barrier), and by at most 3.", "separate_reactants": {"about": "The zero of every level is the cluster alone at 1 mol/L, and the etchant together with its waters at 1 mol/L, each in the continuum. Its metal has taken up no more water there, so the other levels include any that it then binds.", "cluster": {"centre": "In2", "centre's_charge": 1.38, "centre's_neighbours": [{"atoms": "In2–P5", "group": "PH₂, which leaves", "length_ang": 2.504, "bond_order": 0.9, "charge": -0.27}, {"atoms": "In2–O1", "group": "OH", "length_ang": 2.073, "bond_order": 0.56, "charge": -1.01, "hydrogen_bonds_accepted": 0, "angle_from_the_leaving_atom": 126}, {"atoms": "In2–O3", "group": "OH", "length_ang": 2.071, "bond_order": 0.56, "charge": -1.01, "hydrogen_bonds_accepted": 0, "angle_from_the_leaving_atom": 129}, {"atoms": "In2–O4", "group": "OH₂", "length_ang": 2.327, "bond_order": 0.24, "charge": -0.73, "hydrogen_bonds_accepted": 0, "angle_from_the_leaving_atom": 102}], "highest_filled_eV": -9.118, "lowest_empty_eV": 0.24}, "etchant_with_its_waters": {"molecules": "H₃O⁺ + 2 H₂O", "highest_filled_eV": -12.399}}, "mechanism": "hydrolysis, in which the metal's uptake of water isn't counted as a step of its own", "lowest_path_found": [{"point": "the reactants' complex", "molecules": "InH₁₁PO₅⁺ + H₂O", "free_energy_at_25_C_kJ_per_mol": {"ωB97M-V": -51.1, "PBE0-D3(BJ)": -41.5, "r²SCAN-D4": -50.3, "LC-ωPBE-D3(BJ)": -43.9, "CCSD(T)": -45.7, "ωB97M-V in C-PCM": -69.9}, "energy_without_thermal_terms_by_ωB97M-V_kJ_per_mol": -108.9, "centre": "In2", "centre's_charge": 1.35, "centre's_neighbours": [{"atoms": "In2–P5", "group": "PH₂, which leaves", "length_ang": 2.51, "bond_order": 0.91, "charge": -0.26}, {"atoms": "In2–O1", "group": "OH₂", "length_ang": 2.346, "bond_order": 0.25, "charge": -0.74, "hydrogen_bonds_accepted": 0, "angle_from_the_leaving_atom": 97}, {"atoms": "In2–O3", "group": "OH", "length_ang": 2.084, "bond_order": 0.51, "charge": -0.94, "hydrogen_bonds_accepted": 1, "angle_from_the_leaving_atom": 177}, {"atoms": "In2–O6", "group": "OH₂", "length_ang": 2.38, "bond_order": 0.22, "charge": -0.72, "hydrogen_bonds_accepted": 0, "angle_from_the_leaving_atom": 95}, {"atoms": "In2–O7", "group": "OH₂", "length_ang": 2.402, "bond_order": 0.22, "charge": -0.72, "hydrogen_bonds_accepted": 0, "angle_from_the_leaving_atom": 98}, {"atoms": "In2–O8", "group": "OH₂", "length_ang": 2.412, "bond_order": 0.22, "charge": -0.72, "hydrogen_bonds_accepted": 0, "angle_from_the_leaving_atom": 93}]}, {"point": "saddle 1", "what": "Between the two ends of its descents, H15 moves from O1 to O6, H17 moves from O6 to O7 and H18 moves from O7 to P5.", "unstable_mode_per_cm": "1142i", "that_mode_mostly_changes": ["O7–H18", "P5–H18"], "free_energy_at_25_C_kJ_per_mol": {"ωB97M-V": 40.0, "PBE0-D3(BJ)": 30.6, "r²SCAN-D4": 24.9, "LC-ωPBE-D3(BJ)": 27.1, "CCSD(T)": 43.6, "ωB97M-V in C-PCM": 26.8}, "energy_without_thermal_terms_by_ωB97M-V_kJ_per_mol": -5.0, "centre": "In2", "centre's_charge": 1.45, "centre's_neighbours": [{"atoms": "In2–P5", "group": "PH₃, which leaves", "length_ang": 2.525, "bond_order": 0.73, "charge": -0.04}, {"atoms": "In2–O1", "group": "OH", "length_ang": 2.085, "bond_order": 0.51, "charge": -0.94, "hydrogen_bonds_accepted": 1, "angle_from_the_leaving_atom": 113}, {"atoms": "In2–O3", "group": "OH", "length_ang": 2.06, "bond_order": 0.6, "charge": -0.99, "hydrogen_bonds_accepted": 0, "angle_from_the_leaving_atom": 130}, {"atoms": "In2–O4", "group": "OH₂", "length_ang": 2.372, "bond_order": 0.22, "charge": -0.72, "hydrogen_bonds_accepted": 0, "angle_from_the_leaving_atom": 94}, {"atoms": "In2–O8", "group": "OH₂", "length_ang": 2.368, "bond_order": 0.23, "charge": -0.72, "hydrogen_bonds_accepted": 0, "angle_from_the_leaving_atom": 92}], "other_changing_bonds": [{"atoms": "P5–H18", "length_ang": 1.653, "bond_order": 0.58}, {"atoms": "O7–H17", "length_ang": 1.022, "bond_order": 0.67}, {"atoms": "O7–H18", "length_ang": 1.292, "bond_order": 0.34}]}, {"point": "intermediate 1", "what": "an intermediate with the bond whole, and no new group other than water on the metal", "molecules": "InH₁₁PO₅⁺ + H₂O", "free_energy_at_25_C_kJ_per_mol": {"ωB97M-V": -18.2, "PBE0-D3(BJ)": -5.5, "r²SCAN-D4": -20.1, "LC-ωPBE-D3(BJ)": -23.0, "CCSD(T)": -17.8, "ωB97M-V in C-PCM": -35.4}, "energy_without_thermal_terms_by_ωB97M-V_kJ_per_mol": -72.1, "centre": "In2", "centre's_charge": 1.49, "centre's_neighbours": [{"atoms": "In2–P5", "group": "PH₃, which leaves", "length_ang": 2.704, "bond_order": 0.48, "charge": 0.21}, {"atoms": "In2–O1", "group": "OH", "length_ang": 2.091, "bond_order": 0.51, "charge": -0.95, "hydrogen_bonds_accepted": 1, "angle_from_the_leaving_atom": 97}, {"atoms": "In2–O3", "group": "OH₂", "length_ang": 2.333, "bond_order": 0.24, "charge": -0.72, "hydrogen_bonds_accepted": 0, "angle_from_the_leaving_atom": 94}, {"atoms": "In2–O4", "group": "OH₂", "length_ang": 2.305, "bond_order": 0.26, "charge": -0.74, "hydrogen_bonds_accepted": 0, "angle_from_the_leaving_atom": 90}, {"atoms": "In2–O6", "group": "OH", "length_ang": 2.068, "bond_order": 0.57, "charge": -1.0, "hydrogen_bonds_accepted": 0, "angle_from_the_leaving_atom": 92}, {"atoms": "In2–O7", "group": "OH₂", "length_ang": 2.332, "bond_order": 0.24, "charge": -0.72, "hydrogen_bonds_accepted": 0, "angle_from_the_leaving_atom": 179}]}, {"point": "saddle 2", "what": "Between the two ends of its descents, In2–P5 breaks.", "unstable_mode_per_cm": "53i", "that_mode_mostly_changes": ["In2–P5"], "free_energy_at_25_C_kJ_per_mol": {"ωB97M-V": -6.4, "PBE0-D3(BJ)": 12.5, "r²SCAN-D4": 0.3, "LC-ωPBE-D3(BJ)": -3.3, "CCSD(T)": -6.1, "ωB97M-V in C-PCM": -11.9}, "energy_without_thermal_terms_by_ωB97M-V_kJ_per_mol": -56.7, "centre": "In2", "centre's_charge": 1.6, "centre's_neighbours": [{"atoms": "In2–P5", "group": "PH₃, which leaves", "length_ang": 3.658, "bond_order": 0.12, "charge": 0.07}, {"atoms": "In2–O1", "group": "OH₂", "length_ang": 2.289, "bond_order": 0.27, "charge": -0.73, "hydrogen_bonds_accepted": 0, "angle_from_the_leaving_atom": 119}, {"atoms": "In2–O3", "group": "OH", "length_ang": 2.036, "bond_order": 0.61, "charge": -0.98, "hydrogen_bonds_accepted": 0, "angle_from_the_leaving_atom": 71}, {"atoms": "In2–O4", "group": "OH₂", "length_ang": 2.309, "bond_order": 0.25, "charge": -0.71, "hydrogen_bonds_accepted": 0, "angle_from_the_leaving_atom": 74}, {"atoms": "In2–O6", "group": "OH", "length_ang": 2.036, "bond_order": 0.62, "charge": -0.98, "hydrogen_bonds_accepted": 0, "angle_from_the_leaving_atom": 78}, {"atoms": "In2–O7", "group": "OH₂", "length_ang": 2.225, "bond_order": 0.3, "charge": -0.73, "hydrogen_bonds_accepted": 0, "angle_from_the_leaving_atom": 156}], "other_imaginary_modes_counted_as_real_per_cm": ["20i"]}, {"point": "the products' complex", "molecules": "InH₁₀O₆⁺ + H₃P", "free_energy_at_25_C_kJ_per_mol": {"ωB97M-V": -24.6, "PBE0-D3(BJ)": -2.0, "r²SCAN-D4": -19.0, "LC-ωPBE-D3(BJ)": -21.5, "CCSD(T)": -25.1, "ωB97M-V in C-PCM": -33.8}, "energy_without_thermal_terms_by_ωB97M-V_kJ_per_mol": -66.7, "centre": "In2", "centre's_charge": 1.61, "centre's_neighbours": [{"atoms": "In2–P5", "group": "PH₃, which leaves", "length_ang": 4.428, "bond_order": 0, "charge": 0.07}, {"atoms": "In2–O1", "group": "OH₂", "length_ang": 2.297, "bond_order": 0.26, "charge": -0.72, "hydrogen_bonds_accepted": 0}, {"atoms": "In2–O3", "group": "OH", "length_ang": 2.054, "bond_order": 0.58, "charge": -1.0, "hydrogen_bonds_accepted": 0}, {"atoms": "In2–O4", "group": "OH₂", "length_ang": 2.315, "bond_order": 0.24, "charge": -0.72, "hydrogen_bonds_accepted": 0}, {"atoms": "In2–O6", "group": "OH", "length_ang": 2.052, "bond_order": 0.58, "charge": -1.0, "hydrogen_bonds_accepted": 0}, {"atoms": "In2–O7", "group": "OH₂", "length_ang": 2.315, "bond_order": 0.24, "charge": -0.72, "hydrogen_bonds_accepted": 0}, {"atoms": "In2–O8", "group": "OH₂", "length_ang": 2.32, "bond_order": 0.24, "charge": -0.71, "hydrogen_bonds_accepted": 0}]}], "barrier": {"at_25_C_kJ_per_mol": {"ωB97M-V": 91.1, "PBE0-D3(BJ)": 72.1, "r²SCAN-D4": 75.1, "LC-ωPBE-D3(BJ)": 71.0, "CCSD(T)": 89.3, "ωB97M-V in C-PCM": 96.8}, "range_over_the_methods_kJ_per_mol": 25.8, "that_range_as_percent_of_ωB97M-V's_barrier": 28, "by_ωB97M-V_it_runs": "from the reactants' complex to saddle 1", "its_parts_by_ωB97M-V_kJ_per_mol": {"energy_in_a_vacuum": 132.5, "the_continuum": -28.7, "zero_point_energy": -14.5, "thermal_enthalpy": -3.5, "minus_T_times_entropy": 5.3}, "the_same_rise_by_the_structures'_B3LYP-D4_kJ_per_mol": 75.3}, "rates": [{"celsius": 25, "barrier_by_ωB97M-V_kJ_per_mol": 91.1, "log10_of_the_rate_per_second_with_1_mol_per_L_of_etchant": {"ωB97M-V": -3.2, "PBE0-D3(BJ)": 0.2, "r²SCAN-D4": -0.4, "LC-ωPBE-D3(BJ)": 0.3, "CCSD(T)": -2.9, "ωB97M-V in C-PCM": -4.2}}, {"celsius": 80, "barrier_by_ωB97M-V_kJ_per_mol": 92.1, "log10_of_the_rate_per_second_with_1_mol_per_L_of_etchant": {"ωB97M-V": -0.8, "PBE0-D3(BJ)": 2.1, "r²SCAN-D4": 1.6, "LC-ωPBE-D3(BJ)": 2.2, "CCSD(T)": -0.5, "ωB97M-V in C-PCM": -1.6}}, {"celsius": 160, "barrier_by_ωB97M-V_kJ_per_mol": 93.7, "log10_of_the_rate_per_second_with_1_mol_per_L_of_etchant": {"ωB97M-V": 1.7, "PBE0-D3(BJ)": 3.9, "r²SCAN-D4": 3.6, "LC-ωPBE-D3(BJ)": 4.1, "CCSD(T)": 1.9, "ωB97M-V in C-PCM": 1.0}}], "net_reaction": {"about": "That bond's reaction with the neutral reagent, between separate molecules in the continuum with no explicit water, each at 1 mol/L but for water, which is pure. Against eight measured equilibria, ωB97M-V's net reactions are 28 kJ/mol (109%) too favourable for the four in which HF replaces a borate's OH, and 6 (47%) off on average for the rest.", "smiles": "O + [OH][In]([OH])(<-[OH2])[PH2] >> P + [OH][In]([OH])([OH])<-[OH2]", "free_energy_at_25_C_kJ_per_mol": {"ωB97M-V": 22.1, "PBE0-D3(BJ)": 33.1, "r²SCAN-D4": 24.9, "LC-ωPBE-D3(BJ)": 20.2, "CCSD(T)": 21.9, "ωB97M-V in C-PCM": 24.3}, "energy_without_thermal_terms_by_ωB97M-V_kJ_per_mol": 41.6}, "starts_in_the_search": 10698, "series": ["In(OH)₂(H₂O) bound to an element of group V, in which what changes is the group that leaves", "M(OH)₂(H₂O)–PH₂, in which what changes is the element M", "In(OH)₂(H₂O)–PH₂ with each etchant"], "structures_ang": {"the separate cluster": ["O -0.096 2.036 -0.997", "In -0.152 0.070 -0.342", "O -2.199 -0.235 -0.430", "O -0.206 0.541 1.936", "P 1.709 -1.598 -0.503", "H 0.818 2.290 -1.194", "H -2.398 -1.174 -0.298", "H -0.864 1.218 2.169", "H 0.638 0.872 2.288", "H 0.824 -2.685 -0.745", "H 1.926 -1.335 -1.884"], "the reactants' complex": ["O 1.805 1.025 -0.274", "In -0.136 0.005 0.558", "O -1.017 0.647 -1.218", "O 1.046 0.877 -2.844", "P 0.809 -0.731 2.764", "O -0.715 2.187 1.311", "O 0.355 -1.988 -0.690", "O -2.337 -0.833 1.080", "H 2.609 0.530 -0.051", "H -1.702 0.021 -1.494", "H 0.170 0.799 -2.358", "H 1.741 1.022 -1.268", "H 0.262 -2.041 2.660", "H 2.059 -1.101 2.195", "H -0.973 2.226 2.247", "H -1.458 2.578 0.821", "H 0.616 -1.785 -1.604", "H 1.098 -2.490 -0.317", "H 0.996 1.704 -3.348", "H -2.907 -0.955 0.303", "H -2.321 -1.697 1.524"], "saddle 1": ["O -0.021 -1.567 1.068", "In -0.333 -0.894 -0.880", "O -0.733 -2.322 -2.309", "O -2.624 -0.799 -0.274", "P -0.102 1.609 -1.126", "O 0.760 0.356 2.694", "O 0.785 2.646 1.472", "O 1.969 -1.243 -1.311", "H 0.598 -2.312 1.075", "H -1.692 -2.441 -2.385", "H -2.751 -0.520 0.648", "H -3.138 -0.167 -0.804", "H 0.755 1.857 -2.215", "H -1.328 2.101 -1.613", "H 0.494 -0.393 2.071", "H 1.634 0.115 3.035", "H 0.781 1.765 1.990", "H 0.383 2.301 0.294", "H 0.093 3.205 1.867", "H 2.271 -2.128 -1.046", "H 2.199 -1.167 -2.252"], "intermediate 1": ["O 0.921 -0.395 -1.385", "In 0.080 -0.170 0.516", "O 2.058 -1.032 1.401", "O -1.899 0.510 -0.452", "P 0.801 2.407 0.907", "O -0.793 -0.289 2.387", "O -0.550 -2.384 0.147", "O -1.253 -0.324 -2.902", "H 1.555 0.317 -1.560", "H 2.836 -0.884 0.837", "H -1.862 0.241 -1.413", "H -2.681 0.078 -0.071", "H 1.926 2.628 1.723", "H -0.152 3.245 1.517", "H -1.423 -2.609 0.510", "H -0.855 -1.216 2.660", "H 2.295 -0.671 2.272", "H -0.592 -2.618 -0.795", "H 1.138 3.156 -0.236", "H -1.203 0.354 -3.592", "H -0.346 -0.344 -2.472"], "saddle 2": ["O -1.475 1.185 -1.067", "In 0.048 -0.186 -0.046", "O 0.228 1.015 1.588", "O 1.915 -1.330 0.686", "P -0.995 -2.063 2.916", "O -0.889 -1.798 -0.865", "O 1.491 0.565 -1.564", "O 0.203 2.680 -2.623", "H -2.121 0.697 -1.605", "H -0.532 1.616 1.624", "H 1.705 -1.864 1.472", "H 2.258 -1.962 0.031", "H -2.187 -1.305 3.054", "H -1.561 -3.276 3.389", "H -0.682 -2.582 -0.332", "H -1.023 1.814 -1.685", "H 2.373 0.766 -1.207", "H 0.098 2.733 -3.587", "H 1.164 1.391 -2.011", "H -0.454 -1.675 4.169", "H 0.438 3.578 -2.337"], "the products' complex": ["O 1.000 0.812 -1.275", "In -0.241 -0.874 -0.332", "O -1.262 -1.258 -2.072", "O 1.398 -2.386 -0.953", "P 1.097 3.076 1.156", "O 0.774 -0.628 1.435", "O -1.478 -2.604 0.583", "O -1.911 0.566 0.390", "H 0.606 1.183 -2.082", "H -1.119 -0.532 -2.698", "H 1.472 -2.494 -1.916", "H 2.292 -2.153 -0.647", "H 1.996 2.877 2.233", "H -0.086 2.970 1.931", "H 0.140 -0.488 2.153", "H 1.096 1.571 -0.652", "H -1.903 -3.178 -0.078", "H -2.486 0.882 -0.327", "H -0.959 -3.200 1.149", "H 1.156 4.492 1.167", "H -1.584 1.366 0.836"]}, "run_times": ["search by a learned potential (OrbMol-v2) plus a model of solvation, 6 runs (10 to 21 atoms): 74 to 1,010 s each on 16 vCPUs (AMD EPYC, Intel Xeon).", "convergence of saddles, with the descents to their ends, by B3LYP-D4 in C-PCM water, in PySCF, 3 runs (21 atoms): 493 to 999 s each on 8 vCPUs (AMD EPYC).", "relaxation of the lowest candidates by B3LYP-D4 in C-PCM water, in PySCF, 7 runs (21 atoms): 116 to 370 s each on 8 vCPUs (AMD EPYC, Intel Xeon).", "vibrations by B3LYP-D4 in C-PCM water, in PySCF, 9 runs (21 atoms): 354 to 510 s each on 16 vCPUs (AMD EPYC).", "def2-TZVPD single points in PySCF, in four functionals in SMD water, and in ωB97M-V also in C-PCM and a vacuum, 14 runs (3 to 21 atoms): 18 to 544 s each on 4 vCPUs (AMD EPYC, Intel Xeon).", "relaxation of the lowest candidates by B3LYP-D4 in C-PCM water, in PySCF, 5 runs (3 to 11 atoms): 14 to 154 s each on 4 vCPUs (AMD EPYC, Intel Xeon).", "vibrations by B3LYP-D4 in C-PCM water, in PySCF, 5 runs (3 to 11 atoms): 7 to 196 s each on 4 vCPUs (AMD EPYC).", "search by a learned potential (OrbMol-v2) plus a model of solvation, 3 runs (3 to 10 atoms): 10 to 211 s each on 4 vCPUs (AMD EPYC)."]}